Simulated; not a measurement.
{"formula": "Ba2La2NiW2O12", "space_group": "R-3m", "property": "effective masses", "method": {"name": "r²SCAN+U without spin–orbit coupling or phonons, as the bare bands' conductivity masses, averaged over each edge's carriers at 300 K", "program": "The DFT code and BoltzTraP2 26.3.1", "known_error": "We have no test on magnets, whose masses depend strongly on the functional and the U."}, "notes": ["A carrier's mass is the harmonic mean over directions.", "The distance to the next band is the least at one k-point, among the states within 0.1 eV of the edge.", "A density-of-states mass is that of one band with both spins which would hold as many carriers.", "Spin–orbit coupling on its heavy atoms can change the masses markedly.", "The moments are held in their order, which a real crystal may have lost at 300 K. Another order, even of nearly the same energy, can halve or double a heavy mass.", "These masses can depend strongly on the U, and with the same U two codes differed by a quarter in one of our tests. Real carriers in such a crystal may hop as small polarons, which are left out.", "Coordinates of k are in the reciprocal axes of the conventional cell.", "The remaining notes are on the crystal's structure and ground state.", "In our tests on oxides of divalent Mn or Ni, the gap in r²SCAN with a U was mostly too narrow, by up to 1.8 eV.", "r²SCAN+U can choose the wrong magnetic order, or give one to a crystal that really has none."], "caution": "The crystal's structure or ground state is in some doubt; see the notes after the results.", "structure": {"cell": {"a": 5.651, "c": 27.442}, "sites": [["Ba", "6c", 0, 0, 0.1329], ["La", "6c", 0, 0, 0.2939], ["Ni", "3a", 0, 0, 0], ["W", "6c", 0, 0, 0.4188], ["O", "18h", 0.1554, 0.8446, 0.6282], ["O", "18h", 0.1677, 0.8323, 0.2157]], "relaxed_in": "r²SCAN+U (U = 2.4 eV on Ni and 3 eV on W)", "starting_structure": "a calculated one from the Materials Project"}, "values": {"electron_mass_mₑ": 2.9, "electron_masses_by_direction_mₑ": {"in the ab plane": 2.0, "along c": 27}, "electron_density_of_states_mass_mₑ": 8.1, "effective_density_of_conduction_states_at_300_K_per_cm3": 5.8e+20, "conduction_bottom_at": "near k = (0.46, 0, 1.41)", "distance_to_the_next_conduction_band_of_its_spin_eV": 0.08, "distance_to_the_conduction_bottom_of_the_other_spin_eV": 0.01, "hole_mass_mₑ": 2.1, "hole_masses_by_direction_mₑ": {"in the ab plane": 1.4, "along c": 38}, "hole_density_of_states_mass_mₑ": 5.5, "effective_density_of_valence_states_at_300_K_per_cm3": 3.2e+20, "valence_top_at": "zone-boundary point k = (0.5, 0, 0.5)", "distance_to_the_next_valence_band_of_its_spin_eV": 0.0, "distance_to_the_valence_top_of_the_other_spin_eV": 0.4}, "ground_state": {"method": "r²SCAN+U", "program": "dft", "energy_above_hull_meV_per_atom": 20, "magnetic_order": "ferromagnetic", "kind_of_order_is_decided_in_this_method": false}, "notes_on_the_results": {"notes": ["The conduction band comes within 0.02 eV of its bottom at the zone-boundary point k = (0.5, 0, 0.5) too.", "The remaining notes are on the crystal's structure and ground state.", "The magnetic order is undecided, since the lowest states are too close to rank with confidence."]}, "run_times": {"this_property": ["r²SCAN+U single point with band energies, 6 runs (19 atoms, 196 k-points, spin-polarised): from 12 s (bands at 1 k-point) to 71 s (bands at 320 k-points) on 16 vCPUs (AMD EPYC), summing to 4.4 min.", "BoltzTraP2, band interpolation and Boltzmann transport (19 atoms, 15 bands, 449 irreducible k-points): 7 s on 4 vCPUs (Intel Xeon).", "Together these used 70 vCPU-minutes."]}}